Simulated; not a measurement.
{"what": "Modifying a surface, as before an etch: added HF, on fluorinated monoclinic ZrO₂(001), with 7.5 bridging F per nm²", "coverage": "6 HF molecules in the cell, which is 5.6 per nm², or 3/2 for each (1×1) cell of the unreconstructed face", "series": "The coverage changes, through 1, 2, 4, 6 and 8 in the cell.", "method": "Plane-wave PAW DFT in our DFT code, with a smooth cutoff centred on 570 eV, a Γ-centred 2×2 mesh, a dipole correction, and Gaussian smearing of 0.02 eV, extrapolated to zero. Slabs and gases were relaxed in r²SCAN+rVV10. RPBE, rev-vdW-DF2 and HSE06 are single points on the r²SCAN+rVV10 structures and lattice, and of those only rev-vdW-DF2 has dispersion. The cell keeps the untreated lattice, so a modified layer can be strained. Energies have no zero-point, thermal or spin–orbit terms, and none is a barrier. Each slab's energy had a search for lower electronic states, spin-polarised ones included (a lighter one in HSE06). Each gas is the lowest of a few shapes, in each functional's own lowest spin, which needn't be the measured ground state.", "starting_surface": "Zr₃₂F₁₆O₅₆, over 107.3 Å². The slab was cut from the bulk crystal, with 4 trilayers, of which the lowest is held. Water was split on it, at places that were sought with the learned potential PET-MAD and ranked in r²SCAN+rVV10, and each OH was then replaced by F. Its back has the same ending, which is held too.", "search": "Basin hopping with short anneals, on the learned potentials PET-MAD-XS and PET-MAD-S (1.6), which have no spin, tried 12,833 structures, with the added atoms on the surface, in its bonds and beneath it. From the lowest, 200 more were tried on another learned potential. The surface's own atoms could move, but none was added or lost. A structure didn't count if a molecule had come off (but for a hydride that hydrogen bonds hold), if two like added atoms had bonded, if one lay among the held atoms, or if it stood over 6 Å above the starting top. DFT calculated 20 of them and relaxed 14, with PET-MAD-S choosing the optimiser's steps. The lowest in this cell needn't be the real surface's form, nor one that it can reach.", "known_errors": "This surface's values haven't been checked against measurements. On elemental metals, r²SCAN+rVV10 overbound 14 measured adatoms by a mean 12% of their bonds (0.41 eV), and RPBE erred by 5%. Against nine measured enthalpies of reactions among main-group gases, the bare electronic energies were off by a mean 2% (0.16 eV) in r²SCAN+rVV10, 8% in RPBE, 5% in rev-vdW-DF2 and 2% in HSE06. Against four of tungsten's fluorides, which also lack spin–orbit coupling, r²SCAN+rVV10 overbound by a mean 7% (0.9 eV). Removal energies haven't been checked against measurements, and aren't etch rates. They can jump by several eV between coverages, with how well the hole heals. Of about 1,600 whose remaining atoms another calculation also reached, a fifth were over 10% lower with the rest in its lowest known form. RPBE's removal energies can be far below the others'. In one test each on Si, TiN and HfO₂, relaxing the slabs in RPBE at its own volume raised them by 1, 5 and 19% (up to 0.65 eV), which closed under a fifth of that difference. A second search, twice as hard and from another seed, ended over 0.05 eV a cell above or below the first in 3 of 78 plain overlayers, and in 33 of 76 rebuilt layers. Those 33 differed by a median 3% of the mean reaction energy (0.04 eV), and four by over 10%. On the same structures and one k-point, VASP differed from our DFT code by a mean 0.7% in both 173 reaction energies (0.01 eV) and 100 removal energies (0.03 eV). Lower structures can still have been missed. A rebuilt layer's shift of levels depends on the structure that its search ended in, which all the methods share. In 76 such layers a second search moved it by a mean 22% (0.24 eV) in r²SCAN+rVV10, and by up to 2 eV, with a change of sign. It moved 78 plain overlayers' shifts by a mean 4%, and seven of those by 0.05 to 0.5 eV.", "lowest_structure_in_r²SCAN+rVV10": "Back bonds broken in the cell: 2. Added atoms that lie beneath a neighbour, other than H on N, O or a halogen: 0. Still whole: 0 of the 6 HF. Formed, and still on the surface: 2 H₂O (2 bonded to an atom of the surface).", "reaction_energies_eV (negative is downhill)": [{"reaction": "HF(g) → HF(surface, split or whole)", "mean_from_the_starting_surface": {"r²SCAN+rVV10": -1.51, "RPBE": -0.74, "rev-vdW-DF2": -1.29, "HSE06": -1.18}, "methods_on_its_sign": "they agree", "mean_from_4_to_6_in_the_cell": {"r²SCAN+rVV10": -1.38, "RPBE": -0.42, "rev-vdW-DF2": -1.13, "HSE06": -0.92}}], "taking_off_an_atom": {"about": "The energy to take one atom of the surface into the gas, alone or with ligands from within 5 Å. PET-MAD-S ranked up to 12 unlike atoms that have enough within that reach, mostly with only their own and the nearest others, and DFT relaxed what the easiest of those left behind. That had no further search, so each value is an upper bound on its reaction's energy in this cell. A lone atom was taken from a modified site. Bonds and moves are net changes, since a like atom can drop into the hole. Only these products were tried.", "from_this_surface": [{"leaves_as": "ZrF₄(g)", "its_unpaired_electrons_in_r²SCAN+rVV10": 0, "energy_eV": {"r²SCAN+rVV10": 4.37, "RPBE": 0.71, "rev-vdW-DF2": 3.4, "HSE06": 2.71}, "methods_on_the_sign": "they agree", "bonds_cut": {"Zr–F": 3, "Zr–O": 3}, "its_ligands": "It had 4 of its 4 ligands already.", "atoms_tried": 4, "largest_move_of_the_rest_Å": 2.67}, {"leaves_as": "H₂O(g)", "its_unpaired_electrons_in_r²SCAN+rVV10": 0, "energy_eV": {"r²SCAN+rVV10": 1.21, "RPBE": 0.17, "rev-vdW-DF2": 0.99, "HSE06": 0.75}, "methods_on_the_sign": "they agree", "bonds_cut": {"Zr–O": 1}, "its_ligands": "It had 2 of its 2 ligands already.", "atoms_tried": 4, "largest_move_of_the_rest_Å": 0.92}]}, "the_modified_layer": {"about": "All in r²SCAN+rVV10, as means over each group. For the surface's own atoms, two numbers are the values before and after the modification. Bonds are judged by distance. A back bond joins two of the starting surface's atoms, other than H and terminal groups, and counts as broken once it's 25% longer or another atom has gone into it. ICOHP (more negative for a stronger covalent bond, and not a bond energy) and the bond order ICOBI come from our DFT code's own, still provisional projection, and compare only between bonds of the same elements. Bader's charges are left out where their basins are in doubt. Löwdin's depend on the projection, and show only trends.", "added_atoms": [{"atoms": "4 F, bonded to 1 Zr", "height_over_those_Å": 1.81, "Bader_charge_e": -0.73, "Löwdin_charge_e": -0.48, "F–Zr": {"length_Å": 1.976, "ICOHP_eV": -5.62, "ICOBI": 0.68}}, {"atoms": "2 F, bonded to 2 Zr", "height_over_those_Å": 1.07, "Bader_charge_e": -0.73, "Löwdin_charge_e": -0.42, "F–Zr": {"length_Å": 2.082, "ICOHP_eV": -4.04, "ICOBI": 0.44}}, {"atoms": "6 H, bonded to 1 O", "height_over_those_Å": 0.54, "Bader_charge_e": 0.65, "Löwdin_charge_e": 0.43, "H–O": {"length_Å": 0.973, "ICOHP_eV": -9.22, "ICOBI": 0.74}}], "lowest_and_highest_added_atom_over_the_starting_top_Å": [-0.22, 0.85], "mean_distance_to_the_nearest_like_added_atom_Å": {"H": 2.09, "F": 2.88}, "the_surface's_atoms": [{"atoms": "2 O, bonded to 1 H of the added atoms", "rise_Å": 0.02, "Bader_charge_e": [-1.19, -1.25], "change_of_Löwdin_charge_e": -0.06, "back_bonds_an_atom": {"before": 2.0, "kept": 2.0}, "kept_back_bonds": {"to": "Zr", "length_Å": [1.951, 2.105], "ICOHP_eV": [-6.78, -4.42], "ICOBI": [0.981, 0.555]}}, {"atoms": "2 O, bonded to 2 H of the added atoms", "rise_Å": 0.73, "Bader_charge_e": [-1.19, -1.26], "change_of_Löwdin_charge_e": -0.03, "back_bonds_an_atom": {"before": 2.0, "kept": 1.0, "broken": 1.0}, "kept_back_bonds": {"to": "Zr", "length_Å": [1.969, 2.267], "ICOHP_eV": [-6.53, -3.06], "ICOBI": [0.935, 0.38]}}, {"atoms": "4 Zr, bonded to 1 F of the added atoms", "rise_Å": -0.01, "Bader_charge_e": [2.7, 2.78], "change_of_Löwdin_charge_e": 0.05, "back_bonds_an_atom": {"before": 6.5, "kept": 6.5}, "kept_back_bonds": {"to": "F, O", "length_Å": [2.123, 2.158], "ICOHP_eV": [-4.28, -3.83], "ICOBI": [0.548, 0.466]}}, {"atoms": "2 Zr, bonded to 2 F of the added atoms", "rise_Å": 0.05, "Bader_charge_e": [2.69, 2.79], "change_of_Löwdin_charge_e": 0.1, "back_bonds_an_atom": {"before": 6.0, "kept": 5.0, "broken": 1.0}, "kept_back_bonds": {"to": "F, O", "length_Å": [2.118, 2.155], "ICOHP_eV": [-4.13, -3.79], "ICOBI": [0.508, 0.461]}}], "broken_back_bonds_in_the_cell": 2}, "levels_eV": {"about": "The edges are the highest filled and lowest empty levels on the mesh, from the vacuum over the top face. The whole slab's are often states of its untreated back, so the upper half's take only levels with a third or more of their weight above about the starting slab's middle, and can jump by 1 eV or more as a level crosses that share. They are a thin slab's, which may be surface states, and aren't the bulk's ionisation energy or electron affinity.", "edges": {"r²SCAN+rVV10": {"before": {"whole_slab": [-8.14, -3.7], "upper_half": [-8.15, -3.7]}, "after": {"whole_slab": [-8.07, -3.8], "upper_half": [-8.22, -3.8]}}, "HSE06": {"before": {"whole_slab": [-8.92, -3.36], "upper_half": [-8.93, -3.36]}, "after": {"whole_slab": [-8.88, -3.5], "upper_half": [-9.02, -3.5]}}}, "rise_of_the_vacuum_level_over_the_held_atoms'_potential": {"r²SCAN+rVV10": -0.05, "RPBE": -0.03, "rev-vdW-DF2": -0.08, "HSE06": -0.02}}, "other_structures": {"others_that_r²SCAN+rVV10_relaxed_to_within_0.01_to_0.2_eV_a_cell": 4, "some_with_other_sites_or_bonds (which needn't be the next lowest)": [{"r²SCAN+rVV10_energy_above_this_one_eV_a_cell": 0.91, "added_atoms": "4 F bonded to 1 Zr; 4 H bonded to 1 O; 2 F bonded to 1 H and 1 Zr; 2 H bonded to 1 F. Broken bonds of the surface's own: 0."}]}, "structure": {"about": "Relaxed in r²SCAN+rVV10, in Cartesian Å, and without its 64 deepest atoms.", "cell": [[10.255, 0.0, 0.0], [0.0, 10.464, 0.0], [0.0, 0.0, 30.0]], "added": ["H 5.40 9.05 13.32", "H 0.27 3.82 13.32", "H 5.24 7.44 13.29", "H 0.11 2.21 13.28", "F 9.65 0.72 13.24", "F 4.52 5.96 13.24", "H 2.31 6.69 13.22", "H 7.43 1.46 13.22", "F 9.86 5.46 13.17", "F 4.73 0.23 13.17", "F 2.41 1.27 12.25", "F 7.54 6.51 12.25"], "others": ["O 0.63 2.98 12.98", "O 5.76 8.22 12.98", "F 2.98 3.83 12.36", "F 8.11 9.06 12.36", "F 2.83 9.09 12.35", "F 7.96 3.86 12.35", "O 2.23 6.55 12.27", "O 7.36 1.32 12.27", "F 5.66 4.44 11.45", "F 0.53 9.67 11.45", "Zr 3.85 5.49 11.42", "Zr 8.97 0.26 11.42", "Zr 3.95 0.23 11.38", "Zr 9.08 5.46 11.38", "F 0.73 4.66 10.99", "F 5.86 9.89 10.98", "Zr 1.68 2.79 10.98", "Zr 6.81 8.02 10.98", "Zr 1.70 8.05 10.90", "Zr 6.83 2.82 10.90", "O 10.14 7.10 10.75", "O 5.01 1.87 10.75", "O 10.21 1.74 10.66", "O 5.08 6.97 10.66", "O 3.31 9.23 9.93", "O 8.43 4.00 9.93", "O 8.38 9.23 9.93", "O 3.25 4.00 9.93", "O 7.87 1.30 9.77", "O 2.74 6.53 9.77", "O 2.75 1.29 9.76", "O 7.88 6.52 9.76", "O 6.09 3.45 9.01", "O 0.97 8.68 9.01", "O 1.02 3.33 8.94", "O 6.14 8.56 8.94", "Zr 9.44 7.66 8.76", "Zr 4.31 2.43 8.76", "Zr 9.48 2.38 8.73", "Zr 4.36 7.62 8.73"]}, "run_times": ["r²SCAN+rVV10 relaxation of the starting surface in our DFT code, with other functionals' single points (104 atoms): 1,384 s on 16 vCPUs (Intel Xeon).", "r²SCAN+rVV10 relaxations of a gas in our DFT code, with other functionals' single points, 3 runs (2 to 5 atoms): 324 to 1,851 s each on 8 vCPUs (AMD EPYC, Intel Xeon).", "relaxations with the treatment undone, on the learned potential PET-MAD-S (1.6): 86 s on 16 vCPUs (Intel Xeon).", "HSE06 single points in our DFT code, from r²SCAN+rVV10's states (104 atoms): 1,161 s on 32 vCPUs (AMD EPYC 9755).", "basin hopping on the learned potentials PET-MAD-XS and PET-MAD-S (1.6), 2 runs (116 atoms): 2,419 to 2,569 s each on 16 vCPUs (AMD EPYC, Intel Xeon).", "random changes to structures, with no calculation: 8 s on 4 vCPUs (AMD EPYC).", "relaxations with a learned potential, and not DFT (116 atoms): 38 s on one shared H100.", "r²SCAN+rVV10 relaxations of a coverage's candidates in our DFT code, with other functionals' single points (116 atoms): 2,716 s on 16 vCPUs (AMD EPYC).", "r²SCAN+rVV10 relaxations of the surfaces that products leave behind, in our DFT code, with other functionals' single points (113 atoms): 3,601 s on 16 vCPUs (Intel Xeon).", "HSE06 single points in our DFT code, from r²SCAN+rVV10's states (116 atoms): 96 s on one H100."]}